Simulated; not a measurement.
{"formula": "V2AlC", "space_group": "P6_3/mmc", "property": "a first look at the phonon spectrum and its stability", "method": {"name": "harmonic phonons in a learned potential, starting from the crystal as relaxed in r²SCAN", "program": "the learned potential PET-MAD", "settings": {"potential": "PET-MAD"}, "run_in": "PET-MAD", "by_quantity": ["standard entropy: PET-MAD, harmonic, on a structure that the potential relaxed and DFT didn't, at 298 K", "heat capacity: PET-MAD, harmonic, at constant volume, on a structure that the potential relaxed and DFT didn't, at 298 K", "highest phonon at Γ without LO–TO splitting: PET-MAD, harmonic, on a structure that the potential relaxed and DFT didn't"], "in_general": "The potential, and not DFT, relaxes the crystal. Force constants come from moving each atom in a supercell. A potential has no electric fields or spins, so the LO–TO splitting is missing. In PET-MAD, 14 of 217 non-magnetic crystals known at room temperature have imaginary modes, and nine in ten of the stable ones' entropies lie within 8% of measured ones (CRC Handbook; Robie and Hemingway, 1995). The potential gives the forces, and no DFT is run. Our own scripts relax the crystal, and find the force constants and frequencies at the calculated wavevectors. phonopy interpolates, and the scripts sum over its modes."}, "notes": ["Dispersion: every mode's frequency in cm⁻¹ along three lines from Γ, in the reciprocal axes of the conventional cell, up to the wave that doubles the primitive cell. A point with * is interpolated."], "structure": {"cell": {"a": 2.885, "c": 13.116}, "sites": [["V", "4f", "1/3", "2/3", 0.5856], ["Al", "2c", "1/3", "2/3", 0.25], ["C", "2a", 0, 0, 0]], "relaxed_in": "r²SCAN", "starting_structure": "a calculated one from the Materials Project"}, "values": {"has_no_imaginary_phonon_by_a_learned_potential": true, "lowest_optical_phonon_at_Γ_(negative_if_imaginary)_by_a_learned_potential_in_cm⁻¹": 108, "highest_phonon_at_Γ_without_the_LO_shift_by_a_learned_potential_in_cm⁻¹": 698, "lowest_phonon_among_the_waves_that_double_the_cell_(negative_if_imaginary)_by_a_learned_potential_in_cm⁻¹": 67, "most_imaginary_phonon_(negative_or_0_if_there_is_none)_by_a_learned_potential_in_cm⁻¹": 0, "top_of_the_phonon_spectrum_by_a_learned_potential_in_cm⁻¹": 761, "mean_phonon_frequency_by_a_learned_potential_in_cm⁻¹": 371, "ratio_of_the_lowest_phonon_gap's_upper_edge_to_its_lower_(1_if_there_is_no_gap)_by_a_learned_potential": 1.66, "zero-point_energy_by_a_learned_potential_in_meV_per_atom": 69.1, "vibrational_entropy_at_298_K_by_a_learned_potential_in_J/(K·mol_of_atoms)": 17.1, "harmonic_heat_capacity_at_298_K_by_a_learned_potential_in_J/(K·mol_of_atoms)": 18.9}, "notes_on_the_results": {"notes": ["Harmonic phonons in the learned potential PET-MAD, which learned r²SCAN, from moving each atom in a supercell at least 11 Å across. The potential itself relaxed the crystal, to 11.84 Å³ per atom, and every value here is for that structure, which DFT didn't relax.", "Stability: no mode is imaginary at the wavevectors that were calculated, and the interpolation finds none between them, though it can miss a weak instability to a uniform strain.", "At Γ the optical modes are at 108 (×2), 157 (×2), 160, 191 (×2), 248 (×2), 249 (×2), 267, 337, 367, 379, 635, 638, 696 (×2) and 698 (×2) cm⁻¹. The whole spectrum's top is 761 cm⁻¹.", "On the zone's boundary, where a wave doubles the cell, the lowest mode at each point is 67 cm⁻¹ at A, 215 cm⁻¹ at M and 216 cm⁻¹ at L. The softest has 75% of its kinetic energy on V and 16% on Al, and moves the atoms mostly perpendicular to c.", "Branches, with each element's share of their kinetic energy: 18 from 0 to 379 cm⁻¹ (64% V, 33% Al); 2 from 627 to 643 cm⁻¹ (89% C, 11% V); 4 from 696 to 761 cm⁻¹ (94% C). The widest gap between them spans 248 cm⁻¹. The lowest gap runs from 379 to 627 cm⁻¹, and the frequency of its upper edge is 1.66 times that of its lower edge.", "The mean frequency is 371 cm⁻¹. By element it is 275 for V, 276 for Al and 659 for C. At 298 K the root-mean-square displacement along one axis, averaged over all directions, is 0.055 Å for V, 0.070 Å for Al and 0.060 Å for C.", "The zero-point energy is 69.1 meV per atom, and the vibrational free energy, with it, is 48 meV per atom at 298 K, −31 at 600 K and −191 at 1000 K. At 298 K the entropy is 17.1 and the heat capacity at constant volume 18.9 J/(K·mol of atoms), which is 76% of 3R. These leave out anharmonicity, thermal expansion and any part of the electrons or spins.", "Along (ζ, 0, 0), ζ = 0: 0 (×3), 108 (×2), 157 (×2), 160, 191 (×2), 248 (×2), 249 (×2), 267, 337, 367, 379, 635, 638, 696 (×2), 698 (×2); ζ = 1/8*: 85, 89, 127, 129, 135, 143, 168, 200, 216, 222, 238, 249, 252, 257, 286, 339, 365, 376, 639, 641, 697, 698, 703, 703; ζ = 1/4: 150, 156, 164, 186, 191, 202, 223, 224, 240, 251, 258, 265, 272, 286, 317, 341, 361, 367, 641, 642, 699, 700, 721, 722; ζ = 3/8*: 200, 204, 210, 211, 228, 248, 248, 254, 254, 264, 272, 288, 311, 328, 329, 336, 360, 362, 633, 635, 704, 704, 747, 748; ζ = 1/2: 215, 217, 223, 238, 245, 247, 253, 261, 266, 271, 293, 301, 313, 331, 331, 344, 362, 363, 627, 628, 706, 707, 760, 761.", "Along (ζ, ζ, 0), ζ = 0: as above; ζ = 1/6*: 155, 183, 187, 206, 208, 208, 238, 239, 241, 266, 267, 270, 282, 296, 325, 340, 360, 362, 640, 642, 700, 701, 728, 728; ζ = 1/4: 211, 230, 234, 236, 243, 245, 269, 271, 271, 286, 292, 299, 321, 323, 330, 339, 351, 356, 636, 638, 711, 712, 743, 744; ζ = 1/3*: 239 (×2), 240 (×2), 259, 267, 278 (×2), 289 (×2), 309, 311, 322 (×2), 337 (×2), 348, 351, 636, 638, 730 (×2), 732 (×2); ζ = 1/2: 215, 217, 223, 238, 245, 247, 253, 261, 266, 271, 293, 301, 313, 331, 331, 344, 362, 363, 627, 628, 706, 707, 760, 761.", "Along (0, 0, ζ), ζ = 0: as above; ζ = 1/8*: 17 (×2), 26, 104 (×2), 155, 160 (×2), 190 (×2), 248 (×2), 249 (×2), 271, 334, 368, 378, 635, 638, 697 (×2), 698 (×2); ζ = 1/4*: 34 (×2), 51, 94 (×2), 141, 165 (×2), 187 (×2), 248 (×2), 249 (×2), 281, 327, 371, 378, 635, 637, 697 (×2), 698 (×2); ζ = 3/8*: 51 (×2), 76, 82 (×2), 122, 172 (×2), 184 (×2), 249 (×2), 249 (×2), 293, 318, 373, 377, 636, 637, 697 (×2), 698 (×2); ζ = 1/2: 67 (×4), 100 (×2), 178 (×4), 249 (×4), 306 (×2), 375 (×2), 636 (×2), 697 (×4)."]}, "run_times": {"this_calculation": ["The learned potential PET-MAD, relaxation, and finite-displacement phonons in a supercell (256 atoms, 48 displacements): 60 s on 4 vCPUs (AMD EPYC).", "phonopy, phonon spectrum and thermal properties from given force constants (8 atoms): 2 s on 4 vCPUs (AMD EPYC).", "phonopy, phonon dispersion from given force constants (8 atoms): 2 s on 4 vCPUs (AMD EPYC).", "Together these used 4.3 vCPU-minutes."]}}